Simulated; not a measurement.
{"formula": "CuSbS2", "space_group": "Pnma", "property": "the band gap in LAK, TASK, mTASK or HLE17, semilocal stand-ins for a hybrid", "method": {"name": "a meta-GGA made for gaps, starting from the crystal as relaxed in r²SCAN+rVV10", "program": "VASP 6.6.1", "settings": {"functional": "TASK"}, "run_in": "TASK", "in_general": "Each meta-GGA is self-consistent on the ground state's structure and magnetic order, without spin–orbit coupling. Against measured gaps, our mean signed errors for s–p semiconductors and for insulators over 4.5 eV were: TASK +0.1 and −0.5 eV, mTASK +0.4 and +0.5, LAK −0.2 and −2.4, HLE17 −0.3 and −1.7, and r²SCAN −0.6 and −2.5. All were low for oxides with empty d shells, and TASK averaged −0.7 in oxides and fluorides. VASP gives the levels, and our own scripts find the band edges. Any check in GPAW calls Libxc through a wrapper of our own for LAK and HLE17, and makes some of its PAW files afresh."}, "values": {"band_gap_in_TASK_in_eV": 1.3, "excess_of_the_least_direct_gap_over_the_band_gap_in_TASK_in_eV": 0.12}, "structure": {"cell": {"a": 6.045, "b": 3.772, "c": 14.409}, "sites": [["Cu", "4c", 0.2458, 0.25, 0.1736], ["Sb", "4c", 0.2738, 0.25, 0.9364], ["S", "4c", 0.1216, 0.25, 0.3224], ["S", "4c", 0.378, 0.25, 0.5986]], "relaxed_in": "r²SCAN+rVV10", "starting_structure": "a measured one from the Crystallography Open Database"}, "notes_on_the_results": {"notes": ["Band gap in TASK, by VASP, on the structure that r²SCAN+rVV10 gave: 1.30 eV, indirect, from Γ to a point near k = (0.5, 0.46, 0.5). The least direct gap is 1.42 eV, at a point near k = (0.13, 0, 0). Here k is in the reciprocal axes of the conventional cell.", "Band gap in r²SCAN+rVV10 itself, by our DFT code in the ground state: 0.98 eV, indirect, from Γ to a point near k = (0.49, 0.47, 0.47)."]}, "run_times": {"this_calculation": ["VASP, TASK ground state and band-edge search (16 atoms, 30 k-points): 17 min on 16 vCPUs (AMD EPYC)."]}}